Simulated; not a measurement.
{"formula": "C32H22Cl2N2O4Pd", "space_group": "P-1", "property": "refractive index and optical absorption", "method": {"name": "r²SCAN+rVV10 by independent particles, moved to HSE06's gap, without excitons, local fields, phonons or spin–orbit coupling", "program": "dft", "known_error": "In our tests on three crystals of molecules or rare-gas atoms the refractive index was 6 to 9% too high, partly because their relaxed cells are denser than the measured ones."}, "notes": ["If this gap lies between the filled and the empty d levels of Pd, excitations within that shell can absorb light far below it.", "The onsets rest on HSE06's gap, which is too narrow in such crystals, and leave out excitons, which lower a real edge and so take back much of that error, or reverse it. In our two tests, that gap lay 0.3 and 0.4 eV above the measured edge of absorption."], "caution": "Some of these results are doubtful; see the notes after them.", "structure": {"cell": {"a": 7.997, "b": 9.357, "c": 9.986, "alpha": 65.09, "beta": 74.94, "gamma": 77.2}, "sites": [["N", "2i", 0.0186, 0.8439, 0.9024], ["H", "2i", 0.1438, 0.5122, 0.4883], ["H", "2i", 0.2208, 0.8009, 0.5814], ["H", "2i", 0.2088, 0.2127, 0.8462], ["H", "2i", 0.2152, 0.11, 0.5159], ["H", "2i", 0.2337, 0.5338, 0.1284], ["H", "2i", 0.3559, 0.7862, 0.3698], ["H", "2i", 0.3668, 0.8254, 0.943], ["H", "2i", 0.3928, 0.0128, 0.1282], ["H", "2i", 0.4224, 0.4032, 0.7469], ["H", "2i", 0.4297, 0.5682, 0.8847], ["H", "2i", 0.4469, 0.2762, 0.4494], ["Pd", "1a", 0, 0, 0], ["C", "2i", 0.0016, 0.5997, 0.6285], ["C", "2i", 0.006, 0.6787, 0.7296], ["C", "2i", 0.1019, 0.2599, 0.0469], ["C", "2i", 0.1113, 0.3486, 0.1309], ["C", "2i", 0.127, 0.7813, 0.6852], ["C", "2i", 0.1342, 0.8603, 0.7757], ["C", "2i", 0.2174, 0.2804, 0.9088], ["C", "2i", 0.2309, 0.4613, 0.0685], ["C", "2i", 0.2754, 0.958, 0.7336], ["C", "2i", 0.3009, 0.0831, 0.5938], ["C", "2i", 0.3351, 0.3877, 0.8537], ["C", "2i", 0.3397, 0.4804, 0.9324], ["C", "2i", 0.3869, 0.9224, 0.834], ["C", "2i", 0.4321, 0.1762, 0.5567], ["C", "2i", 0.4579, 0.8587, 0.3432], ["C", "2i", 0.479, 0.9869, 0.2055], ["O", "2i", 0.1365, 0.4237, 0.3861], ["O", "2i", 0.1558, 0.5634, 0.5565], ["Cl", "2i", 0.1193, 0.8049, 0.2006]], "relaxed_in": "r²SCAN+rVV10", "starting_structure": "a measured one from the Crystallography Open Database"}, "values": {"refractive_index_at_long_wavelengths": 1.89, "electronic_permittivity": 3.56, "refractive_index_at_589_nm": 1.97, "refractive_index_at_589_nm_by_polarisation": {"at 52° from a": 1.71, "at 9° from c": 1.99, "at 41° from a": 2.18}, "birefringence_at_long_wavelengths": 0.393, "birefringence_at_589_nm": 0.47, "abbe_number": 13, "onset_of_direct_absorption_at_1_per_μm_eV": 2.98, "onset_above_band_gap_eV": 0.06, "onset_of_direct_absorption_at_10_per_μm_eV": 3.84, "direct_absorption_at_589_nm_per_μm": 0, "efficiency_of_an_ideal_solar_cell_0.5_μm_thick_by_direct_absorption_percent": 4.4}, "ground_state": {"method": "r²SCAN+rVV10", "program": "dft", "energy_above_hull_meV_per_atom": 209, "magnetic_order": "none"}, "notes_on_the_results": {"notes": ["Every transition is moved up by 1.00 eV, which makes the least direct gap 2.96 eV, as in HSE06. The band gap in HSE06 is 2.92 eV, and without phonons nothing is absorbed between the two.", "The transition across r²SCAN+rVV10's least direct gap, at Γ, is weak: its Kane energy 2|p|²/m is 0.07 eV, as a mean over polarisations. The first transition at that point whose mean Kane energy is 1 eV or more lies 1.83 eV higher.", "Some polarisation reaches 1 per μm at 2.96 eV, and at 3.82 eV all of them do, a spread of 0.86 eV. The first polarisation lies at 40° from a and the last at 52° from b, 77° apart. In between, the strongest absorption falls back to 1.6 per μm, at 3.67 eV.", "Up to 10 eV, the mean ε₂, smoothed by 0.1 eV, has 5 peaks, of which the lowest in energy and the most prominent are 0.70 at 3.4 eV, 3.0 at 4.1 eV, 4.8 at 5.4 eV and 4.5 at 6.4 eV.", "Sunlight (AM1.5G) offers 2.3 mA/cm² above the band gap of 2.92 eV, of which a film 500 nm thick on a mirror, with no reflection at its front, absorbs 1.8. With only the radiative loss of a perfect absorber with that gap, a film's efficiency would be 4.4%.", "Spin–orbit coupling, which is left out, narrows the band gap by 0.07 eV, and may move the onsets by as much.", "The remaining notes are on the crystal's structure and ground state.", "In our tests on crystals of molecules, so narrow a gap in r²SCAN+rVV10 was typically 25 to 40% narrower than HSE06's."]}, "run_times": {"this_property": ["HSE06 single point with band energies (63 atoms, 18 k-points, bands at 6 k-points): 60 s on 32 vCPUs (Intel Xeon).", "r²SCAN+rVV10 single point with independent-particle optics (63 atoms, 36 k-points, 268 bands, k·p interpolation between the k-points): 78 s on 16 vCPUs (Intel Xeon).", "r²SCAN+rVV10 single point with independent-particle optics (63 atoms, 36 k-points, 1 k-point for the optics, 87 empty bands): 32 s on 16 vCPUs (AMD EPYC).", "Together these used 61 vCPU-minutes."]}}